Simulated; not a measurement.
{"formula": "Ag3Fe2Br8", "space_group": "C2/m", "property": "relaxed structure and formation energy", "method": {"name": "r²SCAN+U+rVV10 (U = 2.5 eV on Fe)", "program": "dft", "known_error": "On oxides and halides with a U in our tests, it missed measured formation enthalpies by 0.03 eV per atom and volumes by 2% on average. Its competing phases and elements may have used any of our builds. Put on one zero, their energies agreed within 0.13 meV per atom in nine of ten, but about one magnetic run in fifty ended in another state."}, "notes": ["A learned potential took the relaxation's first steps, and DFT finished it. No distortion of lower symmetry was looked for, except any that an order of spins or orbitals brings, so the crystal may be unstable against one.", "The hull is built from a list of measured and predicted phases of these elements, in the same method. Most of those were relaxed by a learned potential and then loosely by DFT, which in a few left the potential's cell as it was.", "The energies of the metals with a U, and of O₂, F₂ and Cl₂, each have a shift that is fitted to measured formation enthalpies.", "A label such as Ag1 counts that element's sites, in the structure's order.", "The formation energy is relative to fcc Ag, Fe's fitted energy and solid Br₂.", "Our list of phases has no other structure of this formula, so none was compared.", "Its gap is called direct or indirect in the zone of the magnetic cell, which is twice as large as the crystal's primitive cell and folds its bands.", "In our tests on five chlorides and bromides, the gap in r²SCAN with a U was up to 1.5 eV too narrow.", "r²SCAN+U+rVV10 can choose the wrong magnetic order, or give one to a crystal that really has none."], "caution": "Some of these results are doubtful; see the notes after them.", "structure": {"cell": {"a": 13.39, "b": 8.034, "c": 6.896, "beta": 107.93}, "sites": [["Ag", "2a", 0, 0, 0], ["Ag", "4h", 0, 0.2789, 0.5], ["Fe", "4i", 0.3145, 0, 0.8709], ["Br", "4i", 0.1226, 0, 0.7326], ["Br", "4i", 0.3577, 0, 0.2376], ["Br", "8j", 0.1233, 0.2522, 0.2566]], "relaxed_in": "r²SCAN+U+rVV10 (U = 2.5 eV on Fe)", "before_relaxation": {"source": "a calculated one from the Alexandria database", "space_group": "C2/m", "cell": {"a": 13.538, "b": 8.199, "c": 7.035, "beta": 108.47}, "sites": [["Ag", "2a", 0, 0, 0], ["Ag", "4h", 0, 0.2834, 0.5], ["Fe", "4i", 0.3146, 0, 0.8663], ["Br", "4i", 0.1246, 0, 0.7371], ["Br", "4i", 0.3584, 0, 0.2231], ["Br", "8j", 0.1247, 0.2574, 0.2525]]}}, "values": {"formation_energy_eV_per_atom": -0.545, "energy_above_hull_meV_per_atom": 58, "band_gap_eV": 0.06, "gap_is_direct": true, "least_direct_gap_eV": 0.06, "density_g_per_cm3": 5.06, "volume_Å3_per_atom": 27.15, "magnetic_order": "antiferromagnetic", "kind_of_order_is_decided_in_this_method": true, "net_moment_μB_per_formula_unit": 0.0, "dimensions_of_bonding": 3, "is_polar": false, "nearest_neighbours_Å": {"Fe–Br": 2.41, "Ag–Br": 2.7}, "neighbours": {"Ag1": "6 Br (2 at 2.82 and 4 at 2.86 Å) [AgBr₆ octahedron, angles 86 to 94°]", "Ag2": "6 Br (2 at 2.70, 2 at 2.82 and 2 at 2.94 Å) [AgBr₆ octahedron, angles 81 to 102°]", "Fe": "4 Br (1 at 2.41, 2 at 2.43 and 1 at 2.45 Å) [FeBr₄ tetrahedron]", "Br1": "1 Fe at 2.45 Å and 3 Ag (1 at 2.82 and 2 at 2.94 Å)", "Br2": "1 Fe at 2.41 Å and 2 Ag at 2.82 Å", "Br3": "1 Fe at 2.43 Å and 2 Ag at 2.70 and 2.86 Å"}, "shortest_distances_of_other_pairs_Å": {"Ag–Ag": 3.55}, "lowest_mixture_of_other_formulas": [{"formula": "Ag5Br6", "space_group": "C2/m", "share_of_atoms": 0.508, "formation_energy_eV_per_atom": -0.418, "structure_is_from": "Alexandria"}, {"formula": "FeBr2", "space_group": "P-3m1", "share_of_atoms": 0.369, "formation_energy_eV_per_atom": -0.838, "structure_is_from": "the Materials Project"}, {"formula": "FeBr3", "space_group": "R-3", "share_of_atoms": 0.123, "formation_energy_eV_per_atom": -0.658, "structure_is_from": "the Materials Project"}], "energy_above_that_mixture_meV_per_atom": 58}, "notes_on_the_results": {"notes": ["Through its 6 Br, each Ag shares edges with 4 Ag, and corners with 6 Fe. Through its 4 Br, Fe shares corners with 9 Ag.", "Occupations of the d shells' natural orbitals, out of 1 for each spin, with U = 2.5 eV on Fe: Fe, majority 1.00 × 4, 0.99 and minority 0.81, 0.13, 0.12, 0.10, 0.07.", "The electrons with a U may settle in several states, and this is the lowest that a search found in this cell."]}, "run_times": {"relaxation_and_ground_state": ["The learned potential PET-OMat, first guess at the structure, which DFT may not use (13 atoms): 10 s on 4 vCPUs (AMD EPYC).", "r²SCAN+U+rVV10 single point, 4 runs (13 atoms): from 27 s (60 k-points, light settings) to 42 s (30 k-points, spin-polarised) on 4 vCPUs (Intel Xeon), summing to 2.3 min.", "r²SCAN+U+rVV10 single point, 19 runs (spin-polarised): from 10 s (13 atoms, 60 k-points, light settings) to 2.4 min (26 atoms, 144 k-points) on 16 vCPUs, summing to 9.9 min.", "r²SCAN+U+rVV10 search for the lowest filling of the orbitals (13 atoms, 9 k-points, spin-polarised, light settings): 7.2 min on 4 vCPUs (Intel Xeon).", "r²SCAN+U+rVV10 search for the lowest filling of the orbitals (26 atoms, 9 k-points, spin-polarised, light settings): 26 s on 16 vCPUs (Intel Xeon).", "r²SCAN+U+rVV10 relaxation, 2 runs (spin-polarised): 73 s (13 atoms, 120 k-points, 6 steps) and 78 s (26 atoms, 60 k-points, 5 steps) on 16 vCPUs (Intel Xeon).", "r²SCAN+U+rVV10 single point with band energies, 3 runs (26 atoms, 144 k-points, spin-polarised): from 97 s (bands at 11 k-points) to 3.2 min (bands at 113 k-points) on 16 vCPUs (Intel Xeon), summing to 7.2 min.", "Together these used 6.0 vCPU-hours."]}}